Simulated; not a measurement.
{"series": "Pairs of H in oxygen vacancies in amorphous In–Ga–Zn oxide (In:Ga:Zn = 1:1:4)", "what_changes": "the site, named by the metals about the O that was taken out", "about": "These values are gathered from the members' own records, and the series may have further members that aren't given here. A pair of members is compared in the methods that have both. The methods disagree on it if two put it in opposite orders, each by more than any stated margin, and it's otherwise too close to tell if one is within that margin. Signs are counted likewise. A percentage is null where the mean size is within the margin. Agreement between methods doesn't show that they're right.", "quantities": [{"quantity": "the level (+2/0) from the conduction edge, in eV", "methods_and_checks": ["Plane-wave PAW DFT, in periodic amorphous cells of about 72 metal atoms that a learned potential quenched and r²SCAN relaxed. r²SCAN found the structures, and the hybrids are single points there. DD-PBE0 has 1/ε∞ of exact exchange, and HISS is a double range-separated hybrid. \"HSE06, relaxed\" is no single point, but has each structure converged again in HSE06. At each charge DFT relaxed starting structures about the site, and for a full shell that stayed there a learned potential proposed more. The lowest form at the site was taken, which needn't be the lowest in the cell. Where hops were searched, it then settled, step by step, into any lower minimum that it reaches with its electrons kept, either over less than 0.2 eV or, if that minimum is no hop away, by a way no higher than its lowest hop. Values are for the settled form unless they say otherwise. At charge 0 only forms with both H on metals were searched, and others may lie lower. At +2, which was searched less widely, the pair is H₂, or one H on metal with a hydroxyl near it. A formation energy has the Fermi level at the conduction edge, counts O from ½O₂ and H from ½H₂ at rest, and has Kumagai and Oba's correction for a charge's images. A level (q/q′) is the Fermi level at which those charges tie. Levels are counted from the same method's conduction edge in the perfect cell, with its atoms at rest, so a negative one is in the gap and a positive one in the band. A site that has no such form, as one that traps nothing, has no value. From each method's conduction edge, 29 levels lay on average 0.57 eV higher in r²SCAN than in the RPA with G₀W₀'s edge, and 0.40 higher in HSE06 (19 and 14% of G₀W₀'s gap). DD-PBE0's and HISS's differed from the RPA's by 2 and 5% of it (root mean squares), though their gaps are 17% wider. In a larger sample r²SCAN's offset from the RPA was about 60% greater in Ga₂O₃ than in In-rich films, and HSE06's 35% (from seven and eight levels), so both probably understate a fall in levels with Ga. Shallow forms may ionise in a larger cell, and are commonest in films with little Ga. We found no measured thermodynamic level or formation energy of this defect in an amorphous film, so those and their trends with composition are unchecked. HSE06's gap of amorphous InGaZnO₄ is 21% under measured ones, and DD-PBE0's and HISS's are 8 to 9% over."], "members": [{"member": "cell 1, site 83 (Ga2Zn)", "r²SCAN": 0.49, "HSE06": 0.3, "DD-PBE0": -0.07, "HISS": 0.01, "HSE06, relaxed": 0.27}, {"member": "cell 2, site 110 (Zn4)", "r²SCAN": 0.29, "HSE06": 0.12, "DD-PBE0": -0.28, "HISS": -0.3, "HSE06, relaxed": 0.09}, {"member": "cell 3, site 145 (GaZn2)", "r²SCAN": 0.72, "HSE06": 0.54, "DD-PBE0": 0.16, "HISS": 0.2, "HSE06, relaxed": 0.51}, {"member": "cell 4, site 130 (InZn3)", "note": "Its defect led to a lower form of the cell.", "r²SCAN": 0.89, "HSE06": 0.66, "DD-PBE0": 0.26, "HISS": 0.24, "HSE06, relaxed": 0.63}, {"member": "cell 5, site 107 (InGaZn2)", "r²SCAN": 0.46, "HSE06": 0.24, "DD-PBE0": -0.17, "HISS": -0.19}, {"member": "cell 6, site 118 (In2Zn2)", "r²SCAN": 0.68, "HSE06": 0.47, "DD-PBE0": 0.08, "HISS": 0.08, "HSE06, relaxed": 0.45}], "agreement": {"margin": 0.05, "all methods": {"on_each_member's_sign": {"agree": 3, "disagree": 3}, "on_each_pair's_order": {"agree": 12, "disagree": 0, "too_close_to_tell": 3}}, "HSE06 against r²SCAN": {"on_each_member's_sign": {"agree": 6, "disagree": 0}, "on_each_pair's_order": {"agree": 13, "disagree": 0, "too_close_to_tell": 2}, "mean_difference": -0.2, "mean_absolute_difference_as_percent_of_the_mean_size": 34.0, "mean_absolute_difference_in_changes_between_members_as_percent_of_their_mean_size": 11.1}, "DD-PBE0 against r²SCAN": {"on_each_member's_sign": {"agree": 3, "disagree": 3}, "on_each_pair's_order": {"agree": 13, "disagree": 0, "too_close_to_tell": 2}, "mean_difference": -0.592, "mean_absolute_difference_as_percent_of_the_mean_size": 100.6, "mean_absolute_difference_in_changes_between_members_as_percent_of_their_mean_size": 14.9}, "HISS against r²SCAN": {"on_each_member's_sign": {"agree": 3, "disagree": 2, "too_close_to_tell": 1}, "on_each_pair's_order": {"agree": 12, "disagree": 0, "too_close_to_tell": 3}, "mean_difference": -0.582, "mean_absolute_difference_as_percent_of_the_mean_size": 98.9, "mean_absolute_difference_in_changes_between_members_as_percent_of_their_mean_size": 31.5}, "HSE06, relaxed against r²SCAN": {"on_each_member's_sign": {"agree": 5, "disagree": 0}, "on_each_pair's_order": {"agree": 9, "disagree": 0, "too_close_to_tell": 1}, "mean_difference": -0.224, "mean_absolute_difference_as_percent_of_the_mean_size": 36.5, "mean_absolute_difference_in_changes_between_members_as_percent_of_their_mean_size": 9.8}}}, {"quantity": "the level (+2/0) from the conduction edge once each charge has made the most downhill of its lowest few hops, if any, in eV", "methods_and_checks": ["Plane-wave PAW DFT, in periodic amorphous cells of about 72 metal atoms that a learned potential quenched and r²SCAN relaxed. r²SCAN found the structures, and the hybrids are single points there. DD-PBE0 has 1/ε∞ of exact exchange, and HISS is a double range-separated hybrid. \"HSE06, relaxed\" is no single point, but has each structure converged again in HSE06. At each charge DFT relaxed starting structures about the site, and for a full shell that stayed there a learned potential proposed more. The lowest form at the site was taken, which needn't be the lowest in the cell. Where hops were searched, it then settled, step by step, into any lower minimum that it reaches with its electrons kept, either over less than 0.2 eV or, if that minimum is no hop away, by a way no higher than its lowest hop. Values are for the settled form unless they say otherwise. At charge 0 only forms with both H on metals were searched, and others may lie lower. At +2, which was searched less widely, the pair is H₂, or one H on metal with a hydroxyl near it. A formation energy has the Fermi level at the conduction edge, counts O from ½O₂ and H from ½H₂ at rest, and has Kumagai and Oba's correction for a charge's images. A level (q/q′) is the Fermi level at which those charges tie. Levels are counted from the same method's conduction edge in the perfect cell, with its atoms at rest, so a negative one is in the gap and a positive one in the band. A site that has no such form, as one that traps nothing, has no value. From each method's conduction edge, 29 levels lay on average 0.57 eV higher in r²SCAN than in the RPA with G₀W₀'s edge, and 0.40 higher in HSE06 (19 and 14% of G₀W₀'s gap). DD-PBE0's and HISS's differed from the RPA's by 2 and 5% of it (root mean squares), though their gaps are 17% wider. In a larger sample r²SCAN's offset from the RPA was about 60% greater in Ga₂O₃ than in In-rich films, and HSE06's 35% (from seven and eight levels), so both probably understate a fall in levels with Ga. Shallow forms may ionise in a larger cell, and are commonest in films with little Ga. We found no measured thermodynamic level or formation energy of this defect in an amorphous film, so those and their trends with composition are unchecked. HSE06's gap of amorphous InGaZnO₄ is 21% under measured ones, and DD-PBE0's and HISS's are 8 to 9% over."], "members": [{"member": "cell 1, site 83 (Ga2Zn)", "r²SCAN": 0.49, "HSE06": 0.3, "DD-PBE0": -0.07, "HISS": 0.01, "HSE06, relaxed": 0.27}, {"member": "cell 2, site 110 (Zn4)", "r²SCAN": 0.29, "HSE06": 0.12, "DD-PBE0": -0.28, "HISS": -0.3, "HSE06, relaxed": 0.09}, {"member": "cell 3, site 145 (GaZn2)", "r²SCAN": 0.35, "HSE06": 0.14, "DD-PBE0": -0.24, "HISS": -0.16, "HSE06, relaxed": 0.11}, {"member": "cell 4, site 130 (InZn3)", "note": "Its defect led to a lower form of the cell.", "r²SCAN": 0.89, "HSE06": 0.66, "DD-PBE0": 0.26, "HISS": 0.24, "HSE06, relaxed": 0.63}, {"member": "cell 5, site 107 (InGaZn2)", "r²SCAN": 0.28, "HSE06": 0.01, "DD-PBE0": -0.39, "HISS": -0.37}, {"member": "cell 6, site 118 (In2Zn2)", "r²SCAN": 0.68, "HSE06": 0.47, "DD-PBE0": 0.08, "HISS": 0.08, "HSE06, relaxed": 0.45}], "agreement": {"margin": 0.05, "all methods": {"on_each_member's_sign": {"agree": 2, "disagree": 4}, "on_each_pair's_order": {"agree": 13, "disagree": 0, "too_close_to_tell": 2}}, "HSE06 against r²SCAN": {"on_each_member's_sign": {"agree": 5, "disagree": 0, "too_close_to_tell": 1}, "on_each_pair's_order": {"agree": 13, "disagree": 0, "too_close_to_tell": 2}, "mean_difference": -0.213, "mean_absolute_difference_as_percent_of_the_mean_size": 43.0, "mean_absolute_difference_in_changes_between_members_as_percent_of_their_mean_size": 14.2}, "DD-PBE0 against r²SCAN": {"on_each_member's_sign": {"agree": 2, "disagree": 4}, "on_each_pair's_order": {"agree": 13, "disagree": 0, "too_close_to_tell": 2}, "mean_difference": -0.603, "mean_absolute_difference_as_percent_of_the_mean_size": 121.5, "mean_absolute_difference_in_changes_between_members_as_percent_of_their_mean_size": 17.0}, "HISS against r²SCAN": {"on_each_member's_sign": {"agree": 2, "disagree": 3, "too_close_to_tell": 1}, "on_each_pair's_order": {"agree": 14, "disagree": 0, "too_close_to_tell": 1}, "mean_difference": -0.58, "mean_absolute_difference_as_percent_of_the_mean_size": 116.8, "mean_absolute_difference_in_changes_between_members_as_percent_of_their_mean_size": 29.4}, "HSE06, relaxed against r²SCAN": {"on_each_member's_sign": {"agree": 5, "disagree": 0}, "on_each_pair's_order": {"agree": 9, "disagree": 0, "too_close_to_tell": 1}, "mean_difference": -0.23, "mean_absolute_difference_as_percent_of_the_mean_size": 42.6, "mean_absolute_difference_in_changes_between_members_as_percent_of_their_mean_size": 9.2}}}, {"quantity": "the formation energy at charge +2, in eV", "methods_and_checks": ["Plane-wave PAW DFT, in periodic amorphous cells of about 72 metal atoms that a learned potential quenched and r²SCAN relaxed. r²SCAN found the structures, and the hybrids are single points there. DD-PBE0 has 1/ε∞ of exact exchange, and HISS is a double range-separated hybrid. \"HSE06, relaxed\" is no single point, but has each structure converged again in HSE06. At each charge DFT relaxed starting structures about the site, and for a full shell that stayed there a learned potential proposed more. The lowest form at the site was taken, which needn't be the lowest in the cell. Where hops were searched, it then settled, step by step, into any lower minimum that it reaches with its electrons kept, either over less than 0.2 eV or, if that minimum is no hop away, by a way no higher than its lowest hop. Values are for the settled form unless they say otherwise. At charge 0 only forms with both H on metals were searched, and others may lie lower. At +2, which was searched less widely, the pair is H₂, or one H on metal with a hydroxyl near it. A formation energy has the Fermi level at the conduction edge, counts O from ½O₂ and H from ½H₂ at rest, and has Kumagai and Oba's correction for a charge's images. A level (q/q′) is the Fermi level at which those charges tie. Levels are counted from the same method's conduction edge in the perfect cell, with its atoms at rest, so a negative one is in the gap and a positive one in the band. A site that has no such form, as one that traps nothing, has no value. From each method's conduction edge, 29 levels lay on average 0.57 eV higher in r²SCAN than in the RPA with G₀W₀'s edge, and 0.40 higher in HSE06 (19 and 14% of G₀W₀'s gap). DD-PBE0's and HISS's differed from the RPA's by 2 and 5% of it (root mean squares), though their gaps are 17% wider. In a larger sample r²SCAN's offset from the RPA was about 60% greater in Ga₂O₃ than in In-rich films, and HSE06's 35% (from seven and eight levels), so both probably understate a fall in levels with Ga. Shallow forms may ionise in a larger cell, and are commonest in films with little Ga. We found no measured thermodynamic level or formation energy of this defect in an amorphous film, so those and their trends with composition are unchecked. HSE06's gap of amorphous InGaZnO₄ is 21% under measured ones, and DD-PBE0's and HISS's are 8 to 9% over."], "members": [{"member": "cell 1, site 83 (Ga2Zn)", "r²SCAN": 2.9, "HSE06": 3.22, "DD-PBE0": 4.01, "HISS": 4.18, "HSE06, relaxed": 3.27}, {"member": "cell 2, site 110 (Zn4)", "r²SCAN": 2.49, "HSE06": 2.78, "DD-PBE0": 3.56, "HISS": 3.75, "HSE06, relaxed": 2.84}, {"member": "cell 3, site 145 (GaZn2)", "r²SCAN": 2.73, "HSE06": 3.04, "DD-PBE0": 3.82, "HISS": 3.92, "HSE06, relaxed": 3.09}, {"member": "cell 4, site 130 (InZn3)", "note": "Its defect led to a lower form of the cell.", "r²SCAN": 2.38, "HSE06": 2.65, "DD-PBE0": 3.43, "HISS": 3.53, "HSE06, relaxed": 2.69}, {"member": "cell 5, site 107 (InGaZn2)", "r²SCAN": 2.82, "HSE06": 3.12, "DD-PBE0": 3.93, "HISS": 4.16}, {"member": "cell 6, site 118 (In2Zn2)", "r²SCAN": 2.09, "HSE06": 2.37, "DD-PBE0": 3.15, "HISS": 3.28, "HSE06, relaxed": 2.43}], "agreement": {"margin": 0.05, "all methods": {"on_each_member's_sign": {"agree": 6, "disagree": 0}, "on_each_pair's_order": {"agree": 14, "disagree": 0, "too_close_to_tell": 1}}, "HSE06 against r²SCAN": {"on_each_member's_sign": {"agree": 6, "disagree": 0}, "on_each_pair's_order": {"agree": 15, "disagree": 0}, "mean_difference": 0.295, "mean_absolute_difference_as_percent_of_the_mean_size": 11.5, "mean_absolute_difference_in_changes_between_members_as_percent_of_their_mean_size": 6.2}, "DD-PBE0 against r²SCAN": {"on_each_member's_sign": {"agree": 6, "disagree": 0}, "on_each_pair's_order": {"agree": 15, "disagree": 0}, "mean_difference": 1.08, "mean_absolute_difference_as_percent_of_the_mean_size": 42.1, "mean_absolute_difference_in_changes_between_members_as_percent_of_their_mean_size": 8.4}, "HISS against r²SCAN": {"on_each_member's_sign": {"agree": 6, "disagree": 0}, "on_each_pair's_order": {"agree": 14, "disagree": 0, "too_close_to_tell": 1}, "mean_difference": 1.24, "mean_absolute_difference_as_percent_of_the_mean_size": 48.1, "mean_absolute_difference_in_changes_between_members_as_percent_of_their_mean_size": 23.0}, "HSE06, relaxed against r²SCAN": {"on_each_member's_sign": {"agree": 5, "disagree": 0}, "on_each_pair's_order": {"agree": 10, "disagree": 0}, "mean_difference": 0.346, "mean_absolute_difference_as_percent_of_the_mean_size": 13.7, "mean_absolute_difference_in_changes_between_members_as_percent_of_their_mean_size": 7.1}}}, {"quantity": "the formation energy at charge 0, in eV", "methods_and_checks": ["Plane-wave PAW DFT, in periodic amorphous cells of about 72 metal atoms that a learned potential quenched and r²SCAN relaxed. r²SCAN found the structures, and the hybrids are single points there. DD-PBE0 has 1/ε∞ of exact exchange, and HISS is a double range-separated hybrid. \"HSE06, relaxed\" is no single point, but has each structure converged again in HSE06. At each charge DFT relaxed starting structures about the site, and for a full shell that stayed there a learned potential proposed more. The lowest form at the site was taken, which needn't be the lowest in the cell. Where hops were searched, it then settled, step by step, into any lower minimum that it reaches with its electrons kept, either over less than 0.2 eV or, if that minimum is no hop away, by a way no higher than its lowest hop. Values are for the settled form unless they say otherwise. At charge 0 only forms with both H on metals were searched, and others may lie lower. At +2, which was searched less widely, the pair is H₂, or one H on metal with a hydroxyl near it. A formation energy has the Fermi level at the conduction edge, counts O from ½O₂ and H from ½H₂ at rest, and has Kumagai and Oba's correction for a charge's images. A level (q/q′) is the Fermi level at which those charges tie. Levels are counted from the same method's conduction edge in the perfect cell, with its atoms at rest, so a negative one is in the gap and a positive one in the band. A site that has no such form, as one that traps nothing, has no value. From each method's conduction edge, 29 levels lay on average 0.57 eV higher in r²SCAN than in the RPA with G₀W₀'s edge, and 0.40 higher in HSE06 (19 and 14% of G₀W₀'s gap). DD-PBE0's and HISS's differed from the RPA's by 2 and 5% of it (root mean squares), though their gaps are 17% wider. In a larger sample r²SCAN's offset from the RPA was about 60% greater in Ga₂O₃ than in In-rich films, and HSE06's 35% (from seven and eight levels), so both probably understate a fall in levels with Ga. Shallow forms may ionise in a larger cell, and are commonest in films with little Ga. We found no measured thermodynamic level or formation energy of this defect in an amorphous film, so those and their trends with composition are unchecked. HSE06's gap of amorphous InGaZnO₄ is 21% under measured ones, and DD-PBE0's and HISS's are 8 to 9% over."], "members": [{"member": "cell 1, site 83 (Ga2Zn)", "r²SCAN": 3.88, "HSE06": 3.83, "DD-PBE0": 3.87, "HISS": 4.19, "HSE06, relaxed": 3.8}, {"member": "cell 2, site 110 (Zn4)", "r²SCAN": 3.07, "HSE06": 3.01, "DD-PBE0": 3.01, "HISS": 3.15, "HSE06, relaxed": 3.01}, {"member": "cell 3, site 145 (GaZn2)", "r²SCAN": 4.17, "HSE06": 4.12, "DD-PBE0": 4.13, "HISS": 4.32, "HSE06, relaxed": 4.11}, {"member": "cell 4, site 130 (InZn3)", "note": "Its defect led to a lower form of the cell.", "r²SCAN": 4.15, "HSE06": 3.97, "DD-PBE0": 3.96, "HISS": 4.01, "HSE06, relaxed": 3.96}, {"member": "cell 5, site 107 (InGaZn2)", "r²SCAN": 3.73, "HSE06": 3.59, "DD-PBE0": 3.6, "HISS": 3.79, "HSE06, relaxed": 3.59}, {"member": "cell 6, site 118 (In2Zn2)", "r²SCAN": 3.46, "HSE06": 3.32, "DD-PBE0": 3.31, "HISS": 3.44, "HSE06, relaxed": 3.32}], "agreement": {"margin": 0.05, "all methods": {"on_each_member's_sign": {"agree": 6, "disagree": 0}, "on_each_pair's_order": {"agree": 13, "disagree": 1, "too_close_to_tell": 1}}, "HSE06 against r²SCAN": {"on_each_member's_sign": {"agree": 6, "disagree": 0}, "on_each_pair's_order": {"agree": 14, "disagree": 0, "too_close_to_tell": 1}, "mean_difference": -0.103, "mean_absolute_difference_as_percent_of_the_mean_size": 2.8, "mean_absolute_difference_in_changes_between_members_as_percent_of_their_mean_size": 13.0}, "DD-PBE0 against r²SCAN": {"on_each_member's_sign": {"agree": 6, "disagree": 0}, "on_each_pair's_order": {"agree": 14, "disagree": 0, "too_close_to_tell": 1}, "mean_difference": -0.0967, "mean_absolute_difference_as_percent_of_the_mean_size": 2.6, "mean_absolute_difference_in_changes_between_members_as_percent_of_their_mean_size": 16.8}, "HISS against r²SCAN": {"on_each_member's_sign": {"agree": 6, "disagree": 0}, "on_each_pair's_order": {"agree": 13, "disagree": 1, "too_close_to_tell": 1}, "mean_difference": 0.0733, "mean_absolute_difference_as_percent_of_the_mean_size": 3.4, "mean_absolute_difference_in_changes_between_members_as_percent_of_their_mean_size": 36.0}, "HSE06, relaxed against r²SCAN": {"on_each_member's_sign": {"agree": 6, "disagree": 0}, "on_each_pair's_order": {"agree": 14, "disagree": 0, "too_close_to_tell": 1}, "mean_difference": -0.112, "mean_absolute_difference_as_percent_of_the_mean_size": 3.0, "mean_absolute_difference_in_changes_between_members_as_percent_of_their_mean_size": 12.3}}}, {"quantity": "the energy of filling the same site's vacancy from H₂, from charge 0 to 0, for each H and with electrons at the conduction edge, in eV", "methods_and_checks": ["Plane-wave PAW DFT, in periodic amorphous cells of about 72 metal atoms that a learned potential quenched and r²SCAN relaxed. r²SCAN found the structures, and the hybrids are single points there. DD-PBE0 has 1/ε∞ of exact exchange, and HISS is a double range-separated hybrid. \"HSE06, relaxed\" is no single point, but has each structure converged again in HSE06. At each charge DFT relaxed starting structures about the site, and for a full shell that stayed there a learned potential proposed more. The lowest form at the site was taken, which needn't be the lowest in the cell. Where hops were searched, it then settled, step by step, into any lower minimum that it reaches with its electrons kept, either over less than 0.2 eV or, if that minimum is no hop away, by a way no higher than its lowest hop. Values are for the settled form unless they say otherwise. At charge 0 only forms with both H on metals were searched, and others may lie lower. At +2, which was searched less widely, the pair is H₂, or one H on metal with a hydroxyl near it. A formation energy has the Fermi level at the conduction edge, counts O from ½O₂ and H from ½H₂ at rest, and has Kumagai and Oba's correction for a charge's images. A level (q/q′) is the Fermi level at which those charges tie. Levels are counted from the same method's conduction edge in the perfect cell, with its atoms at rest, so a negative one is in the gap and a positive one in the band. A site that has no such form, as one that traps nothing, has no value. From each method's conduction edge, 29 levels lay on average 0.57 eV higher in r²SCAN than in the RPA with G₀W₀'s edge, and 0.40 higher in HSE06 (19 and 14% of G₀W₀'s gap). DD-PBE0's and HISS's differed from the RPA's by 2 and 5% of it (root mean squares), though their gaps are 17% wider. In a larger sample r²SCAN's offset from the RPA was about 60% greater in Ga₂O₃ than in In-rich films, and HSE06's 35% (from seven and eight levels), so both probably understate a fall in levels with Ga. Shallow forms may ionise in a larger cell, and are commonest in films with little Ga. We found no measured thermodynamic level or formation energy of this defect in an amorphous film, so those and their trends with composition are unchecked. HSE06's gap of amorphous InGaZnO₄ is 21% under measured ones, and DD-PBE0's and HISS's are 8 to 9% over."], "members": [{"member": "cell 1, site 83 (Ga2Zn)", "r²SCAN": -0.13, "HSE06": -0.13, "DD-PBE0": -0.16, "HISS": -0.29, "HSE06, relaxed": -0.14}, {"member": "cell 3, site 145 (GaZn2)", "r²SCAN": 0.21, "HSE06": 0.25, "DD-PBE0": 0.22, "HISS": 0.09, "HSE06, relaxed": 0.25}, {"member": "cell 5, site 107 (InGaZn2)", "r²SCAN": -0.13, "HSE06": -0.13, "DD-PBE0": -0.16, "HISS": -0.28, "HSE06, relaxed": -0.12}, {"member": "cell 6, site 118 (In2Zn2)", "r²SCAN": 0.15, "HSE06": 0.23, "DD-PBE0": 0.21, "HISS": 0.16, "HSE06, relaxed": 0.23}], "agreement": {"margin": 0.05, "all methods": {"on_each_member's_sign": {"agree": 4, "disagree": 0}, "on_each_pair's_order": {"agree": 4, "disagree": 1, "too_close_to_tell": 1}}, "HSE06 against r²SCAN": {"on_each_member's_sign": {"agree": 4, "disagree": 0}, "on_each_pair's_order": {"agree": 4, "disagree": 0, "too_close_to_tell": 2}, "mean_difference": 0.03, "mean_absolute_difference_as_percent_of_the_mean_size": 19.4, "mean_absolute_difference_in_changes_between_members_as_percent_of_their_mean_size": 21.5}, "DD-PBE0 against r²SCAN": {"on_each_member's_sign": {"agree": 4, "disagree": 0}, "on_each_pair's_order": {"agree": 4, "disagree": 0, "too_close_to_tell": 2}, "mean_difference": 0.0025, "mean_absolute_difference_as_percent_of_the_mean_size": 21.0, "mean_absolute_difference_in_changes_between_members_as_percent_of_their_mean_size": 23.8}, "HISS against r²SCAN": {"on_each_member's_sign": {"agree": 4, "disagree": 0}, "on_each_pair's_order": {"agree": 4, "disagree": 1, "too_close_to_tell": 1}, "mean_difference": -0.105, "mean_absolute_difference_as_percent_of_the_mean_size": 71.0, "mean_absolute_difference_in_changes_between_members_as_percent_of_their_mean_size": 41.5}, "HSE06, relaxed against r²SCAN": {"on_each_member's_sign": {"agree": 4, "disagree": 0}, "on_each_pair's_order": {"agree": 4, "disagree": 0, "too_close_to_tell": 2}, "mean_difference": 0.03, "mean_absolute_difference_as_percent_of_the_mean_size": 22.6, "mean_absolute_difference_in_changes_between_members_as_percent_of_their_mean_size": 23.1}}}, {"quantity": "the energy of filling the same site's vacancy from H₂, from charge +2 to 0, for each H and with electrons at the conduction edge, in eV", "methods_and_checks": ["Plane-wave PAW DFT, in periodic amorphous cells of about 72 metal atoms that a learned potential quenched and r²SCAN relaxed. r²SCAN found the structures, and the hybrids are single points there. DD-PBE0 has 1/ε∞ of exact exchange, and HISS is a double range-separated hybrid. \"HSE06, relaxed\" is no single point, but has each structure converged again in HSE06. At each charge DFT relaxed starting structures about the site, and for a full shell that stayed there a learned potential proposed more. The lowest form at the site was taken, which needn't be the lowest in the cell. Where hops were searched, it then settled, step by step, into any lower minimum that it reaches with its electrons kept, either over less than 0.2 eV or, if that minimum is no hop away, by a way no higher than its lowest hop. Values are for the settled form unless they say otherwise. At charge 0 only forms with both H on metals were searched, and others may lie lower. At +2, which was searched less widely, the pair is H₂, or one H on metal with a hydroxyl near it. A formation energy has the Fermi level at the conduction edge, counts O from ½O₂ and H from ½H₂ at rest, and has Kumagai and Oba's correction for a charge's images. A level (q/q′) is the Fermi level at which those charges tie. Levels are counted from the same method's conduction edge in the perfect cell, with its atoms at rest, so a negative one is in the gap and a positive one in the band. A site that has no such form, as one that traps nothing, has no value. From each method's conduction edge, 29 levels lay on average 0.57 eV higher in r²SCAN than in the RPA with G₀W₀'s edge, and 0.40 higher in HSE06 (19 and 14% of G₀W₀'s gap). DD-PBE0's and HISS's differed from the RPA's by 2 and 5% of it (root mean squares), though their gaps are 17% wider. In a larger sample r²SCAN's offset from the RPA was about 60% greater in Ga₂O₃ than in In-rich films, and HSE06's 35% (from seven and eight levels), so both probably understate a fall in levels with Ga. Shallow forms may ionise in a larger cell, and are commonest in films with little Ga. We found no measured thermodynamic level or formation energy of this defect in an amorphous film, so those and their trends with composition are unchecked. HSE06's gap of amorphous InGaZnO₄ is 21% under measured ones, and DD-PBE0's and HISS's are 8 to 9% over."], "members": [{"member": "cell 1, site 83 (Ga2Zn)", "r²SCAN": -0.09, "HSE06": -0.28, "DD-PBE0": -0.68, "HISS": -0.72, "HSE06, relaxed": -0.31}, {"member": "cell 3, site 145 (GaZn2)", "r²SCAN": 0.14, "HSE06": -0.07, "DD-PBE0": -0.46, "HISS": -0.46, "HSE06, relaxed": -0.1}, {"member": "cell 5, site 107 (InGaZn2)", "r²SCAN": -0.13, "HSE06": -0.34, "DD-PBE0": -0.74, "HISS": -0.76, "HSE06, relaxed": -0.34}, {"member": "cell 6, site 118 (In2Zn2)", "r²SCAN": 0.27, "HSE06": 0.07, "DD-PBE0": -0.34, "HISS": -0.34, "HSE06, relaxed": 0.04}], "agreement": {"margin": 0.05, "all methods": {"on_each_member's_sign": {"agree": 2, "disagree": 2}, "on_each_pair's_order": {"agree": 5, "disagree": 0, "too_close_to_tell": 1}}, "HSE06 against r²SCAN": {"on_each_member's_sign": {"agree": 3, "disagree": 1}, "on_each_pair's_order": {"agree": 5, "disagree": 0, "too_close_to_tell": 1}, "mean_difference": -0.203, "mean_absolute_difference_as_percent_of_the_mean_size": 128.6, "mean_absolute_difference_in_changes_between_members_as_percent_of_their_mean_size": 4.9}, "DD-PBE0 against r²SCAN": {"on_each_member's_sign": {"agree": 2, "disagree": 2}, "on_each_pair's_order": {"agree": 5, "disagree": 0, "too_close_to_tell": 1}, "mean_difference": -0.603, "mean_absolute_difference_as_percent_of_the_mean_size": 382.5, "mean_absolute_difference_in_changes_between_members_as_percent_of_their_mean_size": 4.9}, "HISS against r²SCAN": {"on_each_member's_sign": {"agree": 2, "disagree": 2}, "on_each_pair's_order": {"agree": 5, "disagree": 0, "too_close_to_tell": 1}, "mean_difference": -0.618, "mean_absolute_difference_as_percent_of_the_mean_size": 392.1, "mean_absolute_difference_in_changes_between_members_as_percent_of_their_mean_size": 7.7}, "HSE06, relaxed against r²SCAN": {"on_each_member's_sign": {"agree": 2, "disagree": 1, "too_close_to_tell": 1}, "on_each_pair's_order": {"agree": 5, "disagree": 0, "too_close_to_tell": 1}, "mean_difference": -0.225, "mean_absolute_difference_as_percent_of_the_mean_size": 142.9, "mean_absolute_difference_in_changes_between_members_as_percent_of_their_mean_size": 7.0}}}, {"quantity": "the barrier of the lowest hop found at charge 0 (from two H on metals to one H on metal and a hydroxyl), in eV"}, {"quantity": "the barrier of the lowest hop found at charge 0 (H moves among the metals), in eV"}, {"quantity": "the barrier of the lowest hop found at charge 0 (from two H on metals to H₂), in eV"}]}